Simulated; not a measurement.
{"formula": "TbIrIn", "space_group": "P-62m", "property": "surface energy and work function", "of": {"face": "(0 0 0 1)", "terminations": ["Ir2In3, with Tb3Ir at 1.98 Å beneath it as cut", "Tb3Ir, with Ir2In3 at 1.98 Å beneath it as cut"]}, "method": {"name": "r²SCAN on a slab", "program": "our DFT code", "known_error": "In our r²SCAN tests, work functions were 0.2 eV too low on average and up to 0.7 (37 faces of 16 crystals), and five elements' mean surface energies within 21% of measurement; compounds' are untested."}, "notes": ["The surface stress is rough: in our test on one face of a metal, it went from 0.8 to 1.9 N/m with the mesh and the thickness.", "The cut breaks 18.7 Tb–In (3.21 to 3.32 Å), 12.4 Tb–Ir (3.01 Å) and 6.2 Ir–In (2.75 Å) bonds per nm², for the two new faces together.", "The slab's two sides differ, so its energy and stress are their means, and any pair of numbers is in the order of the terminations.", "The slab is bare and stoichiometric. A learned potential (PET-OMat) chose its cut and starting positions, from which r²SCAN relaxed it, with its middle held. A reconstruction may have been missed, and no other thickness was tried.", "The values leave out spin–orbit coupling.", "The remaining notes are on the crystal's structure and ground state.", "Tb is calculated as trivalent, with its 4f electrons held in the core, so their moment and levels are left out. Its PAW file is pslibrary's, regenerated with an added f projector that was set by agreement with VASP.", "The ground state's values with spin–orbit coupling are our DFT code's without it, plus the changes that VASP finds in r²SCAN, since our DFT code can't add it with our PAW files that hold 4f electrons in the core."], "values": {"mean_surface_energy_J_per_m2": 1.4, "work_function_eV": [4.2, 3.24], "mean_tensile_surface_stress_averaged_over_directions_N_per_m": 0.7, "outer_atoms_move_out_from_slab_middle_A": [{"Ir": -0.3, "In": 0.03}, {"Tb": -0.13, "Ir": -0.08}]}, "structure": {"cell": {"a": 7.461, "c": 3.969}, "sites": [["Tb", "3f", 0.4071, 0, 0], ["Ir", "1a", 0, 0, 0], ["Ir", "2d", "1/3", "2/3", 0.5], ["In", "3g", 0.7448, 0, 0.5]], "relaxed_in": "r²SCAN", "starting_structure": "a calculated one from the Materials Project", "slab": {"atoms": 27, "thickness_A": 11.9, "surface_cell": {"a": 7.46, "b": 7.46, "gamma": 120.0}}}, "ground_state": {"method": "r²SCAN", "program": "our DFT code", "energy_above_hull_meV_per_atom": 0, "magnetic_order_without_4f_moments": "none"}, "run_times": {"this_property": ["The learned potential PET-OMat, first guess at the structure, which DFT may not use (9 atoms): 10 s on 4 vCPUs (AMD EPYC).", "The learned potential PET-OMat, screening and relaxations of candidate slabs, 3 runs (at most 112 atoms): from 21 s (1 face) to 2.6 min (10 faces) on 16 vCPUs (AMD EPYC), summing to 3.7 min.", "Our DFT code, r²SCAN relaxation in a fixed cell, 3 runs (cell with vacuum): from 28 s (18 atoms, 50 k-points, 5 steps) to 69 s (36 atoms, 25 k-points, 5 steps) on 16 vCPUs (AMD EPYC), summing to 2.1 min.", "Our DFT code, r²SCAN single point, 3 runs (cell with vacuum): from 28 s (27 atoms, 64 k-points) to 62 s (36 atoms, 49 k-points) on 16 vCPUs (AMD EPYC), summing to 2.2 min.", "Our DFT code, r²SCAN single point, 3 runs (9 atoms): from 39 s (1,088 k-points) to 2.6 min (1,232 k-points) on 4 vCPUs (AMD EPYC), summing to 5.7 min.", "Together these used 2.5 vCPU-hours.", "These runs were for 3 cuts of its faces together."]}}